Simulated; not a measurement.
{"formula": "SnSe2", "space_group": "I-42d", "property": "relaxed structure and formation energy", "method": {"name": "r²SCAN+rVV10", "program": "dft", "known_error": "On compounds with a large volume per atom in our tests, it missed measured formation enthalpies by 0.06 eV per atom and volumes by 1.7% on average. Its competing phases and elements may have used any of our builds. Put on one zero, their energies agreed within 0.13 meV per atom in nine of ten, but about one magnetic run in fifty ended in another state."}, "notes": ["A learned potential took the relaxation's first steps, and DFT finished it. No distortion of lower symmetry was looked for, except any that an order of spins or orbitals brings, so the crystal may be unstable against one.", "The values with spin–orbit coupling rest on a further run, with no atom moved. All the others leave it out.", "The hull is built from a list of measured and predicted phases of these elements, in the same method. Most of those were relaxed by a learned potential and then loosely by DFT, which in a few left the potential's cell as it was.", "The formation energy is relative to grey Sn and trigonal Se.", "The gap in r²SCAN+rVV10 is typically 20 to 30% too narrow, by our tests."], "structure": {"cell": {"a": 5.818, "c": 10.801}, "sites": [["Sn", "4a", 0, 0, 0], ["Se", "8d", 0.2739, 0.25, 0.125]], "relaxed_in": "r²SCAN+rVV10", "before_relaxation": {"source": "a calculated one from the Alexandria database", "space_group": "I-42d", "cell": {"a": 6.215, "c": 10.55}, "sites": [["Sn", "4a", 0, 0, 0], ["Se", "8d", 0.2538, 0.25, 0.125]]}}, "values": {"formation_energy_eV_per_atom": -0.376, "energy_above_hull_meV_per_atom": 67, "cohesive_energy_eV_per_atom": 3.33, "band_gap_eV": 1.49, "gap_is_direct": true, "least_direct_gap_eV": 1.49, "density_g_per_cm3": 5.03, "volume_Å3_per_atom": 30.47, "magnetic_order": "none", "formation_energy_with_spin_orbit_eV_per_atom": -0.374, "band_gap_with_spin_orbit_eV": 1.42, "least_direct_gap_with_spin_orbit_eV": 1.42, "dimensions_of_bonding": 3, "is_polar": false, "nearest_neighbours_Å": {"Sn–Se": 2.55}, "neighbours": {"Sn": "4 Se at 2.55 Å [SnSe₄ tetrahedron, angles 106 to 116°]", "Se": "2 Sn at 2.55 Å (102° apart)"}, "shortest_distances_of_other_pairs_Å": {"Sn–Sn": 3.97}, "lowest_mixture_of_other_formulas": [{"formula": "Sn2Se3", "space_group": "Pnma", "share_of_atoms": 0.833, "formation_energy_eV_per_atom": -0.452, "structure_is_by_analogy": true}, {"formula": "Se", "share_of_atoms": 0.167}], "energy_above_that_mixture_meV_per_atom": 0}, "measured": ["Measured on SnSe2 (P-3m1): band gap 1.23 eV (piezoreflectance and absorption).", "Measured on SnSe2 (CdI2 type, P-3m1): band gap 1.03 eV (single crystal, 77 K, indirect, forbidden transitions, phonon energy ignored, optical absorption edge).", "Measured on SnSe2 (phase not stated): band gap 1.0 eV (indirect, bulk).", "Measured on SnSe2 (P-3m1): cohesive energy 3.03 eV per atom (heats of formation).", "Measured on SnSe2 (trigonal, P-3m1): density 6.01 g/cm³.", "Measured on SnSe2 (P-3m1): formation enthalpy -121.34 kJ/mol.", "Measured on SnSe2 (P-3m1): formation enthalpy -120 kJ/mol, or -0.43 eV/atom (298 K, thermochemical tables).", "Measured on SnSe2 (P-3m1): formation enthalpy -120 kJ/mol (298 K, thermochemical tables).", "Measured on SnSe2 (CdI2 type (C6), P-3m1): smallest direct gap 1.62 eV (direct transition, optical absorption).", "Measured on SnSe2 (CdI2 type, P-3m1): smallest direct gap 1.62 eV (single crystal, 300 K, forbidden direct transitions, optical absorption edge).", "Measured on SnSe2 (P-3m1): smallest direct gap 1.62 eV (optical measurement).", "Measured on SnSe2 (P-3m1): volume 25.73 Å³/atom (diffraction).", "Measured on SnSe2 (P-3m1): volume 25.64 Å³/atom (diffraction)."], "notes_on_the_results": {"notes": ["Through its 4 Se, Sn shares corners with 4 Sn (Sn–Se–Sn 102°).", "The crystal lies 67 meV per atom above another structure of this formula, a measured one (COD 1548807) in space group P-3m1. That structure has a formation energy of −0.443 eV per atom and 26.4 Å³ per atom, and is listed with 3 atoms in its primitive cell. On its own mesh of k-points, that structure's gap is 0.9 eV in r²SCAN+rVV10 (a full calculation, which looks between those k-points, may find it up to 1 eV narrower, or closed).", "No moments survive from a start with parallel spins.", "The band gap is direct, at Γ."]}, "run_times": {"relaxation_and_ground_state": ["The learned potential PET-MAD, first guess at the structure, which DFT may not use (6 atoms): 10 s on 4 vCPUs (Intel Xeon).", "r²SCAN+rVV10 single point, 3 runs (6 atoms): from 7 s (32 k-points) to 13 s (75 k-points, spin-polarised) on 4 vCPUs (AMD EPYC), summing to 31 s.", "r²SCAN+rVV10 relaxation (6 atoms, 75 k-points, 6 steps): 16 s on 4 vCPUs (AMD EPYC).", "r²SCAN+rVV10 single point with band energies, 2 runs (6 atoms, 75 k-points): 8 s (bands at 3 k-points) and 12 s (bands at 38 k-points) on 4 vCPUs (AMD EPYC).", "r²SCAN+rVV10+SOC single point with band energies (6 atoms, 32 k-points, bands at 8 k-points): 18 s on 4 vCPUs (AMD EPYC).", "Together these used 6.3 vCPU-minutes."]}}